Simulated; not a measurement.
{"formula": "Ca3Pt2Sn4", "space_group": "C2/m", "property": "plasma frequency and Fermi velocity", "method": {"name": "r²SCAN", "program": "The DFT code and BoltzTraP2 26.3.1", "known_error": "In our tests on 28 metals, its plasma frequencies missed the measured ones by 13% in the median and were mostly too high, most of all in the magnets Fe and FeSn, at 1.7 and 2.6 times the measured."}, "notes": ["BoltzTraP2 interpolated the bands from 746 irreducible k-points. The sums over the Fermi surface are at 300 K, without spin–orbit coupling. The plasma frequency is Drude's, unscreened. All electrons are taken to have one mean free path λ, which isn't calculated. Correlations that make electrons heavier are left out."], "values": {"plasma_frequency_eV": 3.07, "rms_fermi_velocity_1e5_m_per_s": 4.86, "resistivity_times_mean_free_path_1e-16_ohm_m2": 27.2, "lowest_plasma_frequency_eV": 2.75, "highest_plasma_frequency_eV": 3.58, "resistivity_times_mean_free_path_along_best_axis_1e-16_ohm_m2": 21.3, "resistivity_times_mean_free_path_along_worst_axis_1e-16_ohm_m2": 34.1}, "structure": {"cell": {"a": 11.034, "b": 4.752, "c": 9.063, "beta": 107.72}, "sites": [["Ca", "2a", 0, 0, 0], ["Ca", "4i", 0.3745, 0, 0.3133], ["Pt", "4i", 0.3389, 0, 0.669], ["Sn", "4i", 0.1105, 0, 0.4238], ["Sn", "4i", 0.2873, 0, 0.9305]], "relaxed_in": "r²SCAN", "starting_structure": "a calculated one from the Alexandria database"}, "ground_state": {"method": "r²SCAN", "program": "dft", "energy_above_hull_meV_per_atom": 46, "magnetic_order": "none"}, "notes_on_the_results": {"notes": ["The plasma frequency is 3.58 eV along b, 2.80 at 14° from the normal to the bc plane and 2.75 at 14° from c, with a root mean square of 3.07. On their own k-mesh, these sums have 0.38 states per eV and atom at the Fermi level.", "The resistivity times λ is 21.3 × 10⁻¹⁶ Ω m² along b, 29.3 at 21° from the normal to the ab plane and 34.1 at 11° from [10−1], with a harmonic mean of 27.2."]}, "run_times": {"this_property": ["r²SCAN single point with band energies, 5 runs (9 atoms, 240 k-points): from 11 s (bands at 104 k-points) to 33 s (bands at 746 k-points) on 16 vCPUs (AMD EPYC), summing to 1.9 min.", "BoltzTraP2, band interpolation and Boltzmann transport, 3 runs (9 atoms, 5 bands): from 4 s (104 irreducible k-points) to 5 s (746 irreducible k-points) on 4 vCPUs (AMD EPYC), summing to 13 s.", "Together these used 32 vCPU-minutes."]}}